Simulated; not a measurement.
{"formula": "SrLa2In2", "space_group": "P4/mbm", "property": "orbital make-up of the electronic states", "method": {"name": "r²SCAN, with Löwdin's projections of the states", "program": "our DFT code", "known_error": "In our tests on 61 crystals, our DFT code and VASP agreed within 0.05 eV on a centre and 1 point on a share nine times in ten, but another choice of orbitals often changes a share by 10 to 60% of itself, and typically moves a centre by 0.1 eV, or by 0.3 for an early metal's d and 0.7 for a metal's p."}, "notes": ["Our DFT code projects the states on free atoms' orbitals, made orthogonal by Löwdin's method, and our own script averages over energy, so counts and shares are approximate.", "A shell's centre is the mean energy of the middle 80% of its filled states, over all its element's atoms, and its marks are the means around their 10% and 90% points. Its count includes its share of the bonds, so a formally empty shell has one too.", "Energies are from the Fermi level, and states are counted down to −12 eV, or −17 for La 5d, In 5s and In 5p. A shell may have gaps between its marks, so its centre is a mean and needn't be a level. Weight in a distant band can pull a mark far out, and the centre too.", "Densities of states are of both spins, and are converged to about 5%, except beside narrow peaks and in dips. Those at the Fermi level are averaged over about 0.1 eV, so beside a steep edge they take in its tail.", "The rest of the states lies in shells that aren't named, such as most elements' outer s, or in no orbital, as between the atoms. Most metals' empty p shells aren't projected on, so their neighbours' counts and shares take in part of that weight.", "The empty d shell of Sr is projected on for the shares, and not for the counts.", "The d shells of Sr and La are wide enough to take in part of the neighbours' states, so their weight in the filled states and at the Fermi level can be too high.", "The f shell of La is empty in the free atom, so its count is mixed in from other states, and its weight in the filled states and at the Fermi level depends much on the projection.", "These states are calculated without spin–orbit coupling, which would split In 5p.", "The remaining notes are on the crystal's structure and ground state.", "r²SCAN can give a metal moments that are too large, or that the real one lacks, and can choose the wrong order."], "values": {"filled_shells": {"La 5d": {"electrons_per_atom": 2.1, "centre_eV": -1.13, "lower_mark_eV": -4.4, "upper_mark_eV": -0.2}, "La 4f": {"electrons_per_atom": 0.1, "centre_eV": -0.64, "lower_mark_eV": -2.7, "upper_mark_eV": -0.1}, "In 5s": {"electrons_per_atom": 1.3, "centre_eV": -5.06, "lower_mark_eV": -6.1, "upper_mark_eV": -3.4}, "In 5p": {"electrons_per_atom": 2.5, "centre_eV": -1.01, "lower_mark_eV": -3.0, "upper_mark_eV": -0.2}}, "states_at_the_fermi_level_per_eV_per_atom": 0.68, "mean_states_per_eV_per_atom_in_ranges_from_the_fermi_level": {"−1.5 to 0 eV": 1.03, "−0.3 to 0 eV": 1.24, "0 to 0.3 eV": 0.61, "0 to 1.5 eV": 1.01}, "shares_at_the_fermi_level_percent": {"La 5d": 50, "In 5p": 31, "Sr 4d": 9, "La 4f": 4, "the rest": 5}, "states_at_the_fermi_level_per_eV_per_atom_of_its_element": {"Sr 4d": 0.32, "La 5d": 0.86, "La 4f": 0.064, "In 5s": 0.008, "In 5p": 0.52}}, "structure": {"cell": {"a": 8.901, "c": 4.458}, "sites": [["Sr", "2a", 0, 0, 0], ["La", "4h", 0.1726, 0.6726, 0.5], ["In", "4g", 0.3792, 0.8792, 0]], "relaxed_in": "r²SCAN", "starting_structure": "a calculated one from the Alexandria database"}, "ground_state": {"method": "r²SCAN", "program": "our DFT code", "energy_above_hull_meV_per_atom": 58, "magnetic_order": "ferromagnetic", "kind_of_order_is_decided_in_this_method": false}, "notes_on_the_results": {"notes": ["Within 1.5 eV of the Fermi level the density of states, per eV and atom and averaged over about 0.1 eV, is highest (1.69) at −0.30 eV. It stays above half of that from −0.93 to −0.03 eV. Within 1.5 eV of the Fermi level it is lowest (0.51) at the lower end of that range."]}, "run_times": {"this_property": ["Our DFT code, r²SCAN single point with density of states, 2 runs (10 atoms, 128 k-points, 960-point k-mesh for the density of states, spin-polarised): 67 to 76 s each on 16 vCPUs (AMD EPYC).", "Of these, the runs added for the analysis of the shells (methods run: r²SCAN) used 20 vCPU-minutes.", "Of these, the runs added for the analysis of the Fermi level (methods run: r²SCAN) used 18 vCPU-minutes.", "A calculation may also rest on runs that weren't added for it."]}}